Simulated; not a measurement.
{"formula": "Na2PuF6", "space_group": "Immm", "property": "refractive index and optical absorption", "method": {"name": "r²SCAN by independent particles, moved to HSE06's gap, without excitons, local fields, phonons or spin–orbit coupling", "program": "dft", "known_error": "We have no test on magnets, and in our tests on 54 other crystals with direct gaps over 1.2 eV, it missed the refractive index measured below the gap by 3% on average."}, "notes": ["Spin–orbit coupling, which is left out, splits a partly filled f shell, and may change the gap and this spectrum markedly.", "The onsets share the error of HSE06's gap. We have no test on such magnets, and in our tests on four magnetic dioxides of actinides HSE06 missed the measured gap by 0.3 eV on average.", "Coordinates of k are in the reciprocal axes of the conventional cell.", "The remaining notes are on the crystal's structure and ground state.", "A partly filled 5f shell has several states in r²SCAN, and a calculation can end in one that is up to 0.1 eV per atom above the lowest, with another gap and another ranking of the magnetic orders.", "r²SCAN puts the filled 5f levels of plutonium too high and the empty ones too low, so the real gap may be much wider than r²SCAN's, as it was by 1.5 to 2 eV in our tests of three dioxides.", "r²SCAN can choose the wrong magnetic order, or give one to a crystal that really has none."], "caution": "Some of these results are doubtful; see the notes after them.", "values": {"refractive_index_at_long_wavelengths": 1.51, "electronic_permittivity": 2.28, "refractive_index_at_589_nm": 1.52, "refractive_index_at_589_nm_by_polarisation": {"along a": 1.5, "along b": 1.53, "along c": 1.54}, "birefringence_at_long_wavelengths": 0.037, "birefringence_at_589_nm": 0.038, "abbe_number": 58, "onset_of_direct_absorption_at_1_per_μm_eV": 4.08, "onset_above_band_gap_eV": 0.52, "onset_of_direct_absorption_at_10_per_μm_eV": 6.77, "direct_absorption_at_589_nm_per_μm": 0, "efficiency_of_an_ideal_solar_cell_0.5_μm_thick_by_direct_absorption_percent": 0.0}, "structure": {"cell": {"a": 3.948, "b": 5.518, "c": 11.196}, "sites": [["Na", "4i", 0, 0, 0.3291], ["Pu", "2a", 0, 0, 0], ["F", "4h", 0, 0.2736, 0.5], ["F", "8l", 0, 0.2469, 0.1536]], "relaxed_in": "r²SCAN", "starting_structure": "a calculated one, made by putting other elements into a structure from the Materials Project or the Crystallography Open Database and relaxing it with the learned potential PET-OMat"}, "ground_state": {"method": "r²SCAN", "program": "dft", "energy_above_hull_meV_per_atom": 7, "magnetic_order": "ferromagnetic", "kind_of_order_is_decided_in_this_method": false}, "notes_on_the_results": {"notes": ["Every transition is moved up by 2.21 eV, which makes the least direct gap 3.64 eV, as in HSE06. The band gap in HSE06 is 3.56 eV, and without phonons nothing is absorbed between the two.", "The transition across r²SCAN's least direct gap, at the zone-boundary point k = (0.5, 0, 0.5), is forbidden or nearly so: its Kane energy 2|p|²/m is under 0.01 eV. No transition at that point up to 3.0 eV higher has a mean Kane energy of 1 eV.", "Direct absorption that is under 1 per μm, but can still matter in a thick piece, begins at the least direct gap of 3.64 eV.", "Some polarisation reaches 1 per μm at 4.05 eV, and each has done so by 6.00 eV. But they don't all reach it at once until 6.36 eV. By axis, it is first reached at 4.05 eV along a, 5.99 eV along b and 4.74 eV along c.", "Up to 11 eV, the mean ε₂, smoothed by 0.1 eV, has peaks of 0.13 at 4.2 eV, 0.75 at 7.3 eV, 1.7 at 8.9 eV and 1.6 at 9.4 eV.", "The shift exceeds the gap that it corrects, so the strength of the absorption near the edge is uncertain. Where that absorption is strong, the index is uncertain too, even at long wavelengths. In a magnet one shift for all transitions is crude, and those within an ion's own shell, which colour many such crystals, are missing. With Pu, spin–orbit coupling could lower the edge by anything from almost nothing to about 1.2 eV, and no value from this spectrum is corrected for that. If p, d or f levels of Pu form a band edge, spin–orbit coupling mixes them, which can brighten a weak or forbidden transition, though not one that parity forbids, and can shrink the spread between polarisations. r²SCAN misplaces the f levels of Pu, so the transitions from or to them are unreliable.", "The remaining notes are on the crystal's structure and ground state.", "The crystal lies 7 meV per atom above another structure of this formula, one built by analogy with a form of Na₂UF₆, in space group P-3.", "The ground state's moments on plutonium are the spins alone, without the orbital moments that spin–orbit coupling brings. The real moments on plutonium, and their order, may be quite different, or they may vanish.", "The magnetic order is undecided, since the lowest states are too close to rank with confidence."]}, "run_times": {"this_property": ["HSE06 single point with band energies, 2 runs (9 atoms, 72 k-points, bands at 1 k-point, spin-polarised): 46 to 74 s each on 16 vCPUs (AMD EPYC).", "PBEsol+U single point, 2 runs (9 atoms, 32 k-points, spin-polarised): 10 s each on 4 vCPUs (Intel Xeon).", "PBEsol+U search for the lowest filling of the orbitals (9 atoms, 32 k-points, spin-polarised, light settings): 90 s on 4 vCPUs (Intel Xeon).", "r²SCAN single point with independent-particle optics, 2 runs (9 atoms, 320 k-points, spin-polarised): 2.1 min (1 k-point for the optics, 25 empty bands) and 16 min (40 empty bands, k·p interpolation between the k-points) on 4 vCPUs (Intel Xeon).", "Together these used 1.9 vCPU-hours."]}}